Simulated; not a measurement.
{"series": "Splitting the dimer of SbZ3, in the gas", "what_changes": "the ligand Z", "about": "These values are gathered from the members' own records, and the series may have further members that aren't given here. A pair of members is compared in the methods that have both. The methods disagree on it if two put it in opposite orders, each by more than any stated margin, and it's otherwise too close to tell if one is within that margin. Signs are counted likewise. A percentage is null where the mean size is within the margin. Agreement between methods doesn't show that they're right.", "quantities": [{"quantity": "the reaction's enthalpy at 298 K, in kJ/mol", "methods_and_checks": ["Single points, in Gaussian bases, on PBE0-D3(BJ) structures, with shared vibrational and spin–orbit terms. CCSD(T) is in a triple-zeta basis, with MP2's correction to quadruple zeta. A member may never have been made. The check that follows covers only the members that are marked as within it. On 20 measured enthalpies of splitting dimers (halides of Li, Na, K, Al, Ga, In, Sn and Fe, and Al2Me6), ωB97M-V is off by a mean of 5 kJ/mol (3.1%), and passes the marks that were set beforehand."], "members": [{"member": "SbF3 (Z = F)", "note": "The lowest dimer found is a loose pair, with no bonded bridge.", "ωB97M-V": 46.3, "PBE0-D3(BJ)": 40.4, "r²SCAN-D4": 44.4, "ωB97M(2)": 42.7, "CCSD(T)": 43.3}, {"member": "SbBr3 (Z = Br)", "note": "The lowest dimer found is a loose pair, with no bonded bridge.", "ωB97M-V": 28.2, "PBE0-D3(BJ)": 31.1, "r²SCAN-D4": 23.1, "ωB97M(2)": 28.0, "CCSD(T)": 29.2}, {"member": "SbI3 (Z = I)", "note": "The lowest dimer found is a loose pair, with no bonded bridge.", "ωB97M-V": 31.2, "PBE0-D3(BJ)": 39.3, "r²SCAN-D4": 25.5, "ωB97M(2)": 33.4, "CCSD(T)": 33.9}, {"member": "Sb(OH)3 (Z = OH, hydroxo)", "note": "The dimer is bridged by 1 OH.", "ωB97M-V": 69.5, "PBE0-D3(BJ)": 66.5, "r²SCAN-D4": 69.5, "ωB97M(2)": 67.7, "CCSD(T)": 68.8}, {"member": "Sb(OMe)3 (Z = OMe, methoxo)", "note": "The dimer is bridged by 2 OMe.", "ωB97M-V": 64.4, "PBE0-D3(BJ)": 58.3, "r²SCAN-D4": 60.2, "ωB97M(2)": 60.6, "CCSD(T)": 63.1}, {"member": "Sb(OEt)3 (Z = OEt, ethoxo)", "note": "The dimer is bridged by 2 OEt.", "ωB97M-V": 66.9, "PBE0-D3(BJ)": 62.2, "r²SCAN-D4": 60.7, "ωB97M(2)": 63.1}, {"member": "Sb(OiPr)3 (Z = OiPr, isopropoxo)", "note": "The dimer is bridged by 2 OiPr.", "ωB97M-V": 65.0, "PBE0-D3(BJ)": 60.0, "r²SCAN-D4": 56.2, "ωB97M(2)": 59.8}, {"member": "Sb(OtBu)3 (Z = OtBu, tert-butoxo)", "note": "The lowest dimer found is a loose pair, with no bonded bridge.", "ωB97M-V": 43.4, "PBE0-D3(BJ)": 39.2, "r²SCAN-D4": 33.2, "ωB97M(2)": 36.8}, {"member": "Sb(OSiMe3)3 (Z = OSiMe3, trimethylsiloxo)", "note": "The lowest dimer found is a loose pair, with no bonded bridge.", "ωB97M-V": 70.9, "PBE0-D3(BJ)": 69.7, "r²SCAN-D4": 58.9, "ωB97M(2)": 62.7}], "agreement": {"margin": 4.0, "all methods": {"on_each_member's_sign": {"agree": 9, "disagree": 0}, "on_each_pair's_order": {"agree": 24, "disagree": 0, "too_close_to_tell": 12}}, "PBE0-D3(BJ) against ωB97M-V": {"on_each_member's_sign": {"agree": 9, "disagree": 0}, "on_each_pair's_order": {"agree": 26, "disagree": 0, "too_close_to_tell": 10}, "mean_difference": -2.12, "mean_absolute_difference_as_percent_of_the_mean_size": 8.5, "mean_absolute_difference_in_changes_between_members_as_percent_of_their_mean_size": 26.3}, "r²SCAN-D4 against ωB97M-V": {"on_each_member's_sign": {"agree": 9, "disagree": 0}, "on_each_pair's_order": {"agree": 26, "disagree": 0, "too_close_to_tell": 10}, "mean_difference": -6.01, "mean_absolute_difference_as_percent_of_the_mean_size": 11.1, "mean_absolute_difference_in_changes_between_members_as_percent_of_their_mean_size": 23.7}, "ωB97M(2) against ωB97M-V": {"on_each_member's_sign": {"agree": 9, "disagree": 0}, "on_each_pair's_order": {"agree": 25, "disagree": 0, "too_close_to_tell": 11}, "mean_difference": -3.44, "mean_absolute_difference_as_percent_of_the_mean_size": 7.3, "mean_absolute_difference_in_changes_between_members_as_percent_of_their_mean_size": 19.3}, "CCSD(T) against ωB97M-V": {"on_each_member's_sign": {"agree": 5, "disagree": 0}, "on_each_pair's_order": {"agree": 9, "disagree": 0, "too_close_to_tell": 1}, "mean_difference": -0.26, "mean_absolute_difference_as_percent_of_the_mean_size": 3.6, "mean_absolute_difference_in_changes_between_members_as_percent_of_their_mean_size": 11.8}}}]}